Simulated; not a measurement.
{"formula": "Sr2Ti13O22", "space_group": "C2", "property": "band gap", "method": {"name": "HSE06, without phonons or spin–orbit coupling", "program": "dft", "known_error": "In our tests on seven magnetic oxides of Ti or V, HSE06's gap was 0.9 to 2.2 eV wider than the measured one."}, "notes": ["HSE06 can hold up moments and open a false gap in a compound that is really a metal, as many with one d electron or a mixed valence are.", "Coordinates of k are in the reciprocal axes of the conventional cell.", "The remaining notes are on the crystal's structure and ground state.", "r²SCAN+U can choose the wrong magnetic order, or give one to a crystal that really has none.", "A U can give moments to a compound with one d electron that really has none, as it does the metal SrVO₃, and VO₂, whose ions really pair.", "With a U, an order of the d orbitals can distort a crystal far more than it really does."], "caution": "The crystal's structure or ground state is in some doubt; see the notes after the results.", "values": {"band_gap_eV": 1.61, "gap_type": "indirect", "valence_top_at": "zone-boundary point k = (0.5, 0.5, 0)", "conduction_bottom_at": "zone-boundary point k = (1, 0, 0)", "least_direct_gap_eV": 1.67, "least_direct_gap_at": "zone-boundary point k = (1, 0, 0)", "sizes_of_the_largest_moments_within_atomic_spheres_μB": {"Ti": 0.68}}, "structure": {"cell": {"a": 11.66, "b": 10.222, "c": 14.093, "beta": 90.14}, "sites": [["Sr", "4c", 0.2451, 0, 0.3409], ["Sr", "4c", 0.2455, 0.3318, 0.1583], ["Ti", "4c", 0.0004, 0.982, 0.0979], ["Ti", "4c", 0.0006, 0.3495, 0.5987], ["Ti", "4c", 0.0037, 0.4798, 0.9007], ["Ti", "4c", 0.004, 0.8536, 0.5988], ["Ti", "4c", 0.0059, 0.1682, 0.2522], ["Ti", "4c", 0.0182, 0.6679, 0.7491], ["Ti", "4c", 0.1191, 0.0987, 0.5688], ["Ti", "4c", 0.1189, 0.2338, 0.93], ["Ti", "4c", 0.1194, 0.7338, 0.0682], ["Ti", "4c", 0.1202, 0.6012, 0.4314], ["Ti", "4c", 0.2476, 0.5007, 0.9164], ["Ti", "4c", 0.2476, 0.6662, 0.2497], ["Ti", "4c", 0.2497, 0.3335, 0.4163], ["O", "2a", 0, 0.1388, 0], ["O", "2a", 0, 0.6245, 0], ["O", "2b", 0, 0.1957, 0.5], ["O", "2b", 0, 0.7082, 0.5], ["O", "4c", 0.004, 0.5291, 0.6552], ["O", "4c", 0.0061, 0.3123, 0.1592], ["O", "4c", 0.0061, 0.803, 0.8461], ["O", "4c", 0.0074, 0.0225, 0.3432], ["O", "4c", 0.1161, 0.7522, 0.3284], ["O", "4c", 0.1193, 0.4207, 0.4994], ["O", "4c", 0.1203, 0.9126, 0.0004], ["O", "4c", 0.121, 0.5827, 0.1731], ["O", "4c", 0.122, 0.0639, 0.1725], ["O", "4c", 0.1229, 0.4091, 0.0009], ["O", "4c", 0.1238, 0.0785, 0.8294], ["O", "4c", 0.1239, 0.9242, 0.4994], ["O", "4c", 0.1249, 0.2692, 0.3266], ["O", "4c", 0.1305, 0.5675, 0.8198], ["O", "4c", 0.1309, 0.2545, 0.6718], ["O", "4c", 0.1306, 0.7663, 0.6793], ["O", "4c", 0.2462, 0.0167, 0.6468], ["O", "4c", 0.2456, 0.6646, 0.9873], ["O", "4c", 0.2463, 0.6684, 0.5134], ["O", "4c", 0.2472, 0.3171, 0.8532]], "relaxed_in": "r²SCAN+U (U = 1.4 eV on Ti)", "starting_structure": "a guess, made by putting other elements into another crystal's structure, and relaxing or resizing it with learned potentials"}, "ground_state": {"method": "r²SCAN+U", "program": "dft", "energy_above_hull_meV_per_atom": 5, "band_gap_eV": 0.91, "magnetic_order": "antiferromagnetic", "kind_of_order_is_decided_in_this_method": false}, "notes_on_the_results": {"notes": ["The remaining notes are on the crystal's structure and ground state.", "The crystal's structure is within 0.1 Å of space group C222_1.", "The crystal's relaxation began in space group C222_1 with 74 atoms in the primitive cell, and didn't keep that symmetry.", "The lowest calculated mixture of competing phases rests on the fitted energy of Ti, with which that metal's compounds are usually off by 0.1 eV for each of its atoms, and seldom by over 0.3. Alloys and other metal-rich compounds of Ti are left out in r²SCAN+U, and one of them might lower the mixture.", "The magnetic order is undecided, since the lowest states are too close to rank with confidence.", "Against the structure on which the magnetic orders were first compared, the lowest one's relaxation shifts atoms by up to 0.13 Å."]}, "run_times": {"this_property": ["r²SCAN+U relaxation (74 atoms, 50 k-points, spin-polarised, 2 steps): 56 min on 16 vCPUs (Intel Xeon).", "HSE06 single point with band energies (74 atoms, 9 k-points, bands at 3 k-points, spin-polarised): 4.0 min on 32 vCPUs (AMD EPYC).", "Together these used 17 vCPU-hours."]}}